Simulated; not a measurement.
{"reaction": "TiCl4(py) → TiCl4 + pyridine", "what": "Loss of py from tetrachloro(pyridine)titanium as a neutral molecule, in the gas", "ligands": {"py": "pyridine"}, "about": "Each species is calculated as one uncharged molecule in vacuum, in its lowest form found, whatever its form in a real solid, liquid or vapour. Molecules are chosen to fill series, and some have never been made.", "series": ["Loss of py from MCl4(py) as a neutral molecule, in the gas", "Loss of L from TiCl4L as a neutral molecule, in the gas", "Loss of py from Ti(py)Z4 as a neutral molecule, in the gas"], "method": {"program": "The DFT code, in Gaussian basis sets, with all electrons and scalar relativity (X2C).", "structures": "Shapes, conformers and spins were searched with the learned potential OrbMol-v2. The lowest few of each spin were then relaxed in PBE0-D3(BJ), which also gave the harmonic vibrations. That used x2c-TZVPPall on C and H, and the energies' basis on other atoms.", "energies": "Single points on those structures, each with a search for lower electronic states, in x2c-TZVPPall (quadruple zeta from K on) with added diffuse functions, and with no counterpoise correction. Open shells are unrestricted, and so is a singlet where that lowers it. Each species has the spin that is lowest in ωB97M-V, which is the main method. ωB97M(2) is a double hybrid.", "CCSD(T)": "On restricted Hartree–Fock orbitals, in x2c-TZVPPall, plus MP2's change on going to x2c-QZVPPall with added diffuse functions. Hf to Hg instead have cc-pwCVTZ-PP and cc-pwCVQZ-PP, with core potentials. The valence is correlated, with any shells just under it, and the rest is frozen. It isn't extrapolated to a complete basis.", "thermal_terms": "An ideal gas at 1 bar, of rigid rotors with PBE0-D3(BJ)'s unscaled harmonic vibrations. The entropy of modes under about 100 cm⁻¹ is damped by Grimme's formula. Only one conformer counts, so entropies and free energies of floppy molecules are rough. All the methods share these terms, and the spin–orbit shift.", "charges_and_bond_orders": "Intrinsic charges and spin populations come from the DFT code's own form of intrinsic atomic orbitals, and bond orders are Wiberg–Mayer indices in similar orbitals.", "spin_orbit_coupling": "Only degenerate radicals' first-order lowering is counted, from their PBE0 orbitals, or for a free atom from the DFT code's built-in PBE atom."}, "check_against_measurements": "This reaction counts as unchecked, as the check had too few cases like it. On 25 measured binding enthalpies of neutral ligands (mostly CO on transition metals, and amines and ethers on group 13), ωB97M-V is off by a mean of 13 kJ/mol (12%), and misses the marks that were set beforehand.", "check_of_the_search": "Of 139 random reactions that were searched again, with 2.5 times the effort and other random starts, 0 of 263 species and 2 of 32 saddles came out over 4 kJ/mol lower. The largest fall in a barrier was 41 kJ/mol (13%). The reaction enthalpies moved by a mean of 0.1 kJ/mol (0.04%). That leaves out 1 whose repeat hadn't ended.", "products_less_reactants": {"enthalpy_at_298_K_kJ_per_mol": {"ωB97M-V": 62.3, "PBE0-D3(BJ)": 63.0, "r²SCAN-D4": 60.7, "ωB97M(2)": 65.9, "CCSD(T)": 67.4}, "agreement": "The 5 values agree on its sign. They span 7 kJ/mol, or 11% of ωB97M-V's.", "its_parts_kJ_per_mol": {"ωB97M-V electronic energy": 69.2, "spin–orbit shift": 0.0, "PBE0-D3(BJ) zero-point energy": -5.8, "heating to 298 K": -1.2}, "PBE0-D3(BJ)_entropy_at_298_K_J_per_mol_K": 155, "ωB97M-V_Gibbs_energy_at_1_bar_kJ_per_mol": {"298 K": 16, "500 K": -17, "700 K": -50}, "D3(BJ)_dispersion's_part_of_PBE0's_value_kJ_per_mol": 20.8}, "the_broken_bond_in_PBE0-D3(BJ)": {"ligand": "py", "distances_Å": {"Ti–N": 2.341}, "bond_order": 0.29, "relaxed_force_constant_N_per_m": 63, "ligand's_intrinsic_charge_e": 0.16, "ligand's_Bader_charge_e": 0.09, "electronic_energy_to_part_the_unrelaxed_fragments_kJ_per_mol": 118, "their_relaxation_afterwards_kJ_per_mol": {"the rest": -47, "the ligand": -1}}, "ceilings_on_the_rate": {"method": "A rough ceiling, as no path was searched: the equilibrium constant, times the rate at which the two products would rejoin if every collision of hard spheres 5 Å across did so, and at most kT/h. A barrier to rejoining, a change of spin or the need to line up makes the real rate lower, perhaps by powers of ten. It's the forward rate alone, in the high-pressure limit, so a small molecule at a reactor's pressure can be far slower, and a surface far faster. The rates aren't checked against measurements, and an error of 10 kJ/mol changes one 8-fold at 300 °C. The methods share their entropies, whose error can be tenfold too, and isn't in the spread.", "200 °C": {"log10_of_the_rate_per_s": {"ωB97M-V": 11.1, "PBE0-D3(BJ)": 11.0, "r²SCAN-D4": 11.3, "ωB97M(2)": 10.7, "CCSD(T)": 10.6}, "spread_across_methods_in_powers_of_ten": 0.7, "in_ωB97M-V": {"set_by": "the products' parting", "ΔH_kJ_per_mol": 60, "log10_of_the_prefactor_of_exp(−ΔH/RT)_per_s": 17.7}}, "300 °C": {"log10_of_the_rate_per_s": {"ωB97M-V": 12.3, "PBE0-D3(BJ)": 12.3, "r²SCAN-D4": 12.5, "ωB97M(2)": 12.0, "CCSD(T)": 11.9}, "spread_across_methods_in_powers_of_ten": 0.6, "in_ωB97M-V": {"set_by": "the products' parting", "ΔH_kJ_per_mol": 58, "log10_of_the_prefactor_of_exp(−ΔH/RT)_per_s": 17.6}}, "400 °C": {"log10_of_the_rate_per_s": {"ωB97M-V": 13.1, "PBE0-D3(BJ)": 13.1, "r²SCAN-D4": 13.1, "ωB97M(2)": 12.9, "CCSD(T)": 12.8}, "spread_across_methods_in_powers_of_ten": 0.4, "at the cap that kT/h sets": ["ωB97M-V", "r²SCAN-D4"]}}, "species": [{"species": "TiCl4(py)", "name": "tetrachloro(pyridine)titanium", "formula": "C5H5Cl4NTi", "spin": "singlet", "starts_relaxed": {"by the learned potential": 40, "by DFT, until clearly higher": 3}, "in_PBE0-D3(BJ)": {"bonds_to_the_centre": [{"ligand": "Cl", "count": 4, "distances_Å": {"Ti–Cl": 2.201}, "bond_order": 1.03, "relaxed_force_constant_N_per_m": 219, "ligand's_intrinsic_charge_e": -0.32}, {"ligand": "py", "count": 1, "distances_Å": {"Ti–N": 2.341}, "bond_order": 0.29, "relaxed_force_constant_N_per_m": 63, "ligand's_intrinsic_charge_e": 0.16}], "angles_degrees": {"Cl–Ti–Cl": [96, 119], "Cl–Ti–N": [83, 86, 178]}, "centre's_charge_e": {"intrinsic": 1.21, "Bader": 2.11}, "dipole_moment_D": 7.12, "highest_filled_level_eV": -8.35, "orbital_gap_eV": 5.14, "zero_point_energy_kJ_per_mol": 255.2, "entropy_at_298_K_J_per_mol_K": 477, "strongest_harmonic_infrared_bands_[cm⁻¹,km/mol]": [[431, 229], [473, 300], [715, 52], [1490, 38], [1677, 32]], "atoms_Å": "Ti 0.000 0.000 0.000; Cl 2.068 0.356 -0.663; Cl 0.445 -0.066 2.160; Cl -0.834 1.853 -0.860; Cl -0.285 -1.895 -1.093; C -3.235 0.337 0.566; C -4.493 0.013 1.042; C -4.663 -1.173 1.732; C -3.562 -1.992 1.919; C -2.342 -1.594 1.412; N -2.173 -0.448 0.744; H -3.062 1.255 0.022; H -5.319 0.690 0.867; H -5.635 -1.456 2.117; H -3.638 -2.930 2.452; H -1.463 -2.210 1.542"}}, {"species": "TiCl4", "name": "titanium tetrachloride", "formula": "Cl4Ti", "spin": "singlet", "starts_relaxed": {"by the learned potential": 16, "by DFT, until clearly higher": 3}, "in_PBE0-D3(BJ)": {"bonds_to_the_centre": [{"ligand": "Cl", "count": 4, "distances_Å": {"Ti–Cl": 2.163}, "bond_order": 1.08, "relaxed_force_constant_N_per_m": 269, "ligand's_intrinsic_charge_e": -0.29}], "angles_degrees": {"Cl–Ti–Cl": [109]}, "centre's_charge_e": {"intrinsic": 1.18, "Bader": 2.06}, "dipole_moment_D": 0.0, "highest_filled_level_eV": -9.63, "orbital_gap_eV": 5.93, "zero_point_energy_kJ_per_mol": 15.2, "entropy_at_298_K_J_per_mol_K": 351, "strongest_harmonic_infrared_bands_[cm⁻¹,km/mol]": [[509, 438]], "atoms_Å": "Ti 0.000 0.000 0.000; Cl 1.561 -1.172 -0.932; Cl 0.659 2.050 0.199; Cl -0.437 -0.809 1.957; Cl -1.782 -0.070 -1.223"}}, {"species": "pyridine", "name": "pyridine", "formula": "C5H5N", "smiles": "c1ccncc1", "spin": "singlet"}], "run_times": ["search over shapes, conformers and spins, with the learned potential OrbMol-v2, 3 runs (5 to 16 atoms): 12 to 125 s each on 4 vCPUs (AMD EPYC).", "PBE0-D3(BJ) relaxations and vibrations, in the DFT code (16 atoms): 481 s on 8 vCPUs (AMD EPYC).", "single points in four functionals, with PBE0's charges and bond orders, in the DFT code (16 atoms): 203 s on 8 vCPUs (AMD EPYC).", "PBE0-D3(BJ) relaxations and vibrations, in the DFT code, 2 runs (5 to 11 atoms): 23 to 136 s each on 4 vCPUs (AMD EPYC).", "single points in four functionals, with PBE0's charges and bond orders, in the DFT code, 2 runs (5 to 11 atoms): 36 to 44 s each on 4 vCPUs (AMD EPYC).", "CCSD(T) in a triple-zeta basis, and MP2 in a quadruple-zeta one, in the DFT code (16 atoms): 385 s on 32 vCPUs (AMD EPYC).", "CCSD(T) in a triple-zeta basis, and MP2 in a quadruple-zeta one, in the DFT code (5 atoms): 25 s on 8 vCPUs (AMD EPYC).", "CCSD(T) in a triple-zeta basis, and MP2 in a quadruple-zeta one, in the DFT code (11 atoms): 17 s on 16 vCPUs (AMD EPYC).", "PBE0-D3(BJ) single points of the two unrelaxed fragments, in the DFT code (5 atoms): 10 s on 8 vCPUs (AMD EPYC)."]}